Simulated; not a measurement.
{"formula": "YMn2C2", "space_group": "Fddd", "property": "orbital make-up of the electronic states", "method": {"name": "r²SCAN, with Löwdin's projections of the states", "program": "our DFT code", "known_error": "In our tests on 61 crystals, our DFT code and VASP agreed within 0.05 eV on a centre and 1 point on a share nine times in ten, but another choice of orbitals often changes a share by 10 to 60% of itself, and typically moves a centre by 0.1 eV, or by 0.3 for an early metal's d and 0.7 for a metal's p."}, "notes": ["Our DFT code projects the states on free atoms' orbitals, made orthogonal by Löwdin's method, and our own script averages over energy, so counts and shares are approximate.", "A shell's centre is the mean energy of the middle 80% of its filled states, over all its element's atoms, and its marks are the means around their 10% and 90% points. Its count includes its share of the bonds, so a formally empty shell has one too.", "Energies are from the Fermi level, and states are counted down to −12 eV, or −17 for Y 4d and C 2p. A shell may have gaps between its marks, so its centre is a mean and needn't be a level. Weight in a distant band can pull a mark far out, and the centre too.", "Densities of states are of both spins, and are converged to about 5%, except beside narrow peaks and in dips. Those at the Fermi level are averaged over about 0.1 eV, so beside a steep edge they take in its tail.", "The rest of the states lies in shells that aren't named, such as most elements' outer s, or in no orbital, as between the atoms. Most metals' empty p shells aren't projected on, so their neighbours' counts and shares take in part of that weight.", "The d shell of Y is wide enough to take in part of the neighbours' states, so its weight in the filled states and at the Fermi level can be too high.", "The remaining notes are on the crystal's structure and ground state.", "r²SCAN can give a metal moments that are too large, or that the real one lacks, and can choose the wrong order."], "values": {"filled_shells": {"Y 4d": {"electrons_per_atom": 2.1, "centre_eV": null, "lower_mark_eV": null, "upper_mark_eV": -0.5}, "Mn 3d": {"electrons_per_atom": 5.7, "centre_eV": -2.89, "lower_mark_eV": -5.5, "upper_mark_eV": -0.7}, "C 2p": {"electrons_per_atom": 3.4, "centre_eV": -4.36, "lower_mark_eV": -5.9, "upper_mark_eV": -2.1}}, "states_at_the_fermi_level_per_eV_per_atom": 0.4, "mean_states_per_eV_per_atom_in_ranges_from_the_fermi_level": {"−1.5 to 0 eV": 0.49, "−0.3 to 0 eV": 0.47, "0 to 0.3 eV": 0.65, "0 to 1.5 eV": 0.6}, "shares_at_the_fermi_level_percent": {"Mn 3d": 69, "Y 4d": 16, "C 2p": 10, "the rest": 5}, "states_at_the_fermi_level_per_eV_per_atom_of_its_element": {"Y 4d": 0.32, "Mn 3d": 0.69, "C 2p": 0.1}}, "structure": {"origin_choice": 2, "cell": {"a": 6.29, "b": 8.584, "c": 8.828}, "sites": [["Y", "8a", 0.125, 0.125, 0.125], ["Mn", "16g", 0.125, 0.125, 0.49], ["C", "16f", 0.125, 0.426, 0.125]], "relaxed_in": "r²SCAN", "starting_structure": "a calculated one from the Open Quantum Materials Database"}, "ground_state": {"method": "r²SCAN", "program": "our DFT code", "energy_above_hull_meV_per_atom": 69, "magnetic_order": "antiferromagnetic"}, "notes_on_the_results": {"notes": ["Part of Y 4d lies far down, among the s bands, which pull its lower mark down to −10.2 eV, and can pull its centre too, which comes out at −3.53 eV, so neither is given as a value.", "Within 1.5 eV of the Fermi level the density of states, per eV and atom and averaged over about 0.1 eV, is highest (0.90) at the lower end of that range. Within 1.5 eV of the Fermi level it is lowest (0.28) at −1.20 eV."]}, "run_times": {"this_property": ["Our DFT code, r²SCAN single point with density of states (10 atoms, 8×8×8 k-mesh, 15×15×15 k-mesh for the density of states, spin-polarised): 1.9 min on 16 vCPUs (AMD EPYC)."]}}